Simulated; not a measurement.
{"formula": "La6CuAg", "space_group": "I4/mmm", "property": "Bader charges", "method": {"name": "r²SCAN, with Bader's analysis of the density", "program": "our DFT code", "known_error": "In our tests on over 100 crystals, our DFT code's and VASP's mean charges of an element differed by 0.01 e in the median, and by about 0.3 e at most, in perchlorates, where our DFT code's match a calculation with all the electrons."}, "notes": ["Sites are numbered by element in the order of the structure's list, and are given only where an element's atoms differ by 0.05 e or more.", "A Bader charge is not an oxidation state: in a salt it's usually smaller, and in an alloy it also counts how the atoms share the space.", "Our own script averages the atoms' charges, and gives any maximum of the density on a bond between two like atoms of a non-metal or metalloid to those atoms.", "Electrons between the atoms, as in an electride, count as an atom's unless the density has a maximum there.", "The remaining notes are on the crystal's structure and ground state.", "r²SCAN can give a metal moments that are too large, or that the real one lacks, and can choose the wrong order."], "values": {"mean_charges_e": {"La": 0.45, "Cu": -1.31, "Ag": -1.42}, "charges_of_unlike_sites_e": {"La1": 0.01, "La2": 0.68}, "mean_basin_volumes_Å3": {"La": 33.1, "Cu": 27.9, "Ag": 31.0}}, "structure": {"cell": {"a": 5.35, "c": 18}, "sites": [["La", "4e", 0, 0, 0.2498], ["La", "8g", 0, 0.5, 0.1019], ["Cu", "2a", 0, 0, 0], ["Ag", "2b", 0, 0, 0.5]], "relaxed_in": "r²SCAN", "starting_structure": "a calculated one from the Alexandria database"}, "ground_state": {"method": "r²SCAN", "program": "our DFT code", "energy_above_hull_meV_per_atom": 10, "magnetic_order": "antiferromagnetic"}, "run_times": {"this_property": ["Our DFT code, r²SCAN single point with Bader charges, 2 runs (16 atoms, 243 k-points, spin-polarised): 89 s to 1.9 min each on 16 vCPUs (AMD EPYC)."]}}